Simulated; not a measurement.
{"formula": "Y3Ru2Zn9", "space_group": "Immm", "property": "optical response and colour of a metal", "method": {"name": "r²SCAN", "program": "dft", "known_error": "In our tests on 21 metals, its reflectance near 633 nm missed the measured one by 4 percentage points in the median, but by 19 to 28 in copper, TiN and AuAl₂, and in an earlier test by 38 in VN."}, "notes": ["The spectrum is that of independent particles, without local fields or spin–orbit coupling. The free electrons' damping isn't calculated, but taken as 0.1 eV. The transitions between bands are smeared by 0.1 eV, and their lifetimes, which would smooth peaks and dips, are left out.", "A reflectance is a flat surface's at normal incidence, and the colour is that of its mirror reflection in daylight. They and ε are means over polarisations. The film is free-standing and has that mean ε, and the sunlight is AM1.5G. The sphere is far smaller than the wavelength, and a value for a range is a mean over photon energy.", "The lowest plasmon is taken as the first energy at which ε₁ rises through zero with an ε₂ under 2, or under 5 if that zero is sharp. The strongest peak of energy loss can lie far higher. Over 8 eV ε₁ often grazes zero, so the plasmon can be many eV wide, and another zero could have counted. Its energy hasn't been tested against measurement."], "values": {"unscreened_plasma_energy_of_free_electrons_eV": 3.47, "least_unscreened_plasma_energy_over_polarisations_eV": 2.41, "polarisation_of_plasmon_and_onset": "along a", "lowest_plasmon_eV": 13.89, "interband_onset_eV": null, "reflectance_percent": {"450 nm": 52, "550 nm": 61, "633 nm": 65, "650 nm": 65}, "permittivity_at_633_nm": {"ε1": -10, "ε2": 18}, "interband_ε2": {"0.5 eV": 99, "0.75 eV": 61, "1 eV": 44, "1.25 eV": 32, "1.5 eV": 24, "2 eV": 17, "3 eV": 9.9, "5 eV": 6.6}, "plasmonic_quality_−ε1/ε2_at_633_nm": 0.55, "colour_CIELAB": {"L*": 83, "a*": 1, "b*": 9, "C*": 9}, "sunlight_absorbed_by_an_opaque_piece_percent": 35, "daylight_through_a_10_nm_film_percent": 30, "width_of_hyperbolic_range_eV": 0.0, "absorption_of_a_small_sphere_in_water_um2_per_um3": {"400 to 700 nm": 21, "700 to 1350 nm": 4.4}, "mean_interband_ε2_from_800_to_2500_nm": 47}, "structure": {"cell": {"a": 4.286, "b": 9.044, "c": 12.505}, "sites": [["Y", "2a", 0, 0, 0], ["Y", "4i", 0, 0, 0.3089], ["Ru", "4h", 0, 0.1826, 0.5], ["Zn", "2d", 0.5, 0, 0.5], ["Zn", "8l", 0, 0.2777, 0.1239], ["Zn", "8l", 0, 0.3594, 0.3393]], "relaxed_in": "r²SCAN", "starting_structure": "a calculated one from the Alexandria database"}, "ground_state": {"method": "r²SCAN", "program": "dft", "energy_above_hull_meV_per_atom": 20, "magnetic_order": "none"}, "notes_on_the_results": {"notes": ["The free electrons' plasma energy is 3.47 eV (4.3 along a, 2.4 along b and 3.4 along c). The plasmon is given for light polarised along a, where the crystal conducts best. That polarisation's ε₁ first rises through zero at 3.77 eV, but with an ε₂ of 5.3 that is too damped to count as a plasmon. The lowest zero that is sharp, or has little loss, is the plasmon at 13.89 eV.", "For light polarised along a, the ε₂ of the transitions between bands is already over 1 at 0.3 eV, the lowest energy that is looked at, so no onset is given. A clear window, in which it stays under 1 just above the plasmon, is looked for only where the plasmon lies under 5 eV.", "At 633 nm, depending on the polarisation, it reflects 67% along a, 60% along b and 68% along c, a contrast of 7 points by the unrounded values.", "The absorption of a small sphere of it in water has no strong, clear peak between 0.5 and 5 eV, but rises to 62 μm² per μm³ by 5 eV. The sphere's plasmon needs ε₁ near −3.5 and a small ε₂.", "From 3.78 eV to 5.67 eV, ε₁ is negative for one polarisation and positive for another, and that is the widest of several such stretches. But to count as hyperbolic it has to be larger in size than ε₂ in both, and no such range is 0.05 eV wide. Within that stretch it comes nearest at 3.96 eV, where ε is 1.4 + 6.1i along a, −2.1 + 7.3i along b and −0.09 + 6.8i along c."]}, "run_times": {"this_property": ["r²SCAN single point with independent-particle optics (14 atoms, 288 k-points, 144-point k-mesh for the optics, 186 bands, k·p interpolation between the k-points): 2.5 min on 4 vCPUs (AMD EPYC)."]}}